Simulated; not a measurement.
{"formula": "YbB6", "space_group": "Pm-3m", "property": "magnetic order and moments", "units": {"net spin moment": "μB per formula unit"}, "notes": ["A ground state's magnetic order is among collinear orders.", "A ground state's net spin moment is of the spins alone.", "A hybrid's magnetic order is among a few collinear orders from r²SCAN's search.", "The starting structure is a calculated one from the Materials Project, with 7 atoms in the primitive cell.", "Each ground state has the lowest of a few collinear magnetic orders, which needn't be the real crystal's.", "A method without structure_from relaxed the crystal itself. Its time sums all of its runs on this crystal, with any search of magnetic orders. A method with structure_from starts from that ground state, whose runs its time leaves out, and so does one with relaxed_again_from, which then relaxes the crystal by its own method. Runs on elements and free atoms, which many crystals share, are mostly left out too. Machines differ, so like runs' times can differ severalfold. K-points are counted before symmetry."], "calculated": {"the local density approximation": [{"method": "LDA", "program": "our DFT code", "values": {"magnetic order": "none", "net spin moment": 0.0}, "vCPU_hours": 0.023, "longest_run": "Our DFT code, LDA single point with band energies (7 atoms, 686 k-points, bands at 142 k-points): 4 s on 4 vCPUs (Intel Xeon)"}], "GGAs": [{"method": "AM05", "program": "VASP 6.6.1", "values": {"magnetic order": "none", "net spin moment": 0.0}}, {"method": "BLYP", "program": "our DFT code", "values": {"magnetic order": "none", "net spin moment": 0.0}, "vCPU_hours": 0.029, "longest_run": "Our DFT code, BLYP single point with band energies (7 atoms, 686 k-points, bands at 348 k-points): 8 s on 4 vCPUs (Intel Xeon)"}, {"method": "PBE", "program": "VASP 6.6.1", "values": {"magnetic order": "none", "net spin moment": 0.0}}, {"method": "PBE", "program": "our DFT code", "values": {"magnetic order": "none", "net spin moment": 0.0}, "vCPU_hours": 0.022, "longest_run": "Our DFT code, PBE single point with band energies (7 atoms, 686 k-points, bands at 388 k-points): 5 s on 4 vCPUs (AMD EPYC)"}, {"method": "PBEsol", "program": "our DFT code", "values": {"magnetic order": "none", "net spin moment": 0.0}, "vCPU_hours": 0.024, "longest_run": "Our DFT code, PBEsol single point with band energies (7 atoms, 686 k-points, bands at 387 k-points): 5 s on 4 vCPUs (AMD EPYC)"}, {"method": "PBEsol", "program": "VASP 6.6.1", "values": {"magnetic order": "none", "net spin moment": 0.0}}, {"method": "revPBE", "program": "our DFT code", "values": {"magnetic order": "none", "net spin moment": 0.0}, "vCPU_hours": 0.031, "longest_run": "Our DFT code, revPBE single point with band energies (7 atoms, 686 k-points, bands at 346 k-points): 8 s on 4 vCPUs (Intel Xeon)"}, {"method": "RPBE", "program": "our DFT code", "values": {"magnetic order": "none", "net spin moment": 0.0}, "vCPU_hours": 0.027, "longest_run": "Our DFT code, RPBE single point with band energies (7 atoms, 686 k-points, bands at 347 k-points): 5 s on 4 vCPUs (AMD EPYC)"}], "GGAs with dispersion forces": [{"method": "BEEF-vdW", "program": "VASP 6.6.1", "values": {"magnetic order": "none", "net spin moment": 0.0}}, {"method": "optB86b-vdW", "program": "VASP 6.6.1", "values": {"magnetic order": "none", "net spin moment": 0.0}}, {"method": "optB88-vdW", "program": "VASP 6.6.1", "values": {"magnetic order": "none", "net spin moment": 0.0}}, {"method": "PBE+D3", "program": "our DFT code", "values": {"magnetic order": "none", "net spin moment": 0.0}, "vCPU_hours": 0.026, "longest_run": "Our DFT code, PBE+D3 single point with band energies (7 atoms, 686 k-points, bands at 387 k-points): 8 s on 4 vCPUs (Intel Xeon)"}, {"method": "rev-vdW-DF2", "program": "VASP 6.6.1", "values": {"magnetic order": "none", "net spin moment": 0.0}}, {"method": "revPBE+D3", "program": "our DFT code", "values": {"magnetic order": "none", "net spin moment": 0.0}, "vCPU_hours": 0.024, "longest_run": "Our DFT code, revPBE+D3 single point with band energies (7 atoms, 686 k-points, bands at 387 k-points): 5 s on 4 vCPUs (AMD EPYC)"}, {"method": "rVV10", "program": "VASP 6.6.1", "values": {"magnetic order": "none", "net spin moment": 0.0}}, {"method": "vdW-DF-cx", "program": "VASP 6.6.1", "values": {"magnetic order": "none", "net spin moment": 0.0}}, {"method": "vdW-DF2", "program": "VASP 6.6.1", "values": {"magnetic order": "none", "net spin moment": 0.0}}, {"method": "vdW-DF3-opt2", "program": "VASP 6.6.1", "values": {"magnetic order": "none", "net spin moment": 0.0}}], "meta-GGAs": [{"method": "LAK", "program": "VASP 6.6.1", "values": {"magnetic order": "none", "net spin moment": 0.0}}, {"method": "MS2", "program": "VASP 6.6.1", "qualified_as": {"magnetic order": "undecided"}, "notes": ["In our tests on magnetic metals, MS2's runs in VASP on one structure settled in states up to 0.17 eV per atom apart."], "values": {"magnetic order": "ferromagnetic", "net spin moment": 0.2}}, {"method": "revTPSS", "program": "VASP 6.6.1", "values": {"magnetic order": "none", "net spin moment": 0.0}}, {"method": "r²SCAN", "program": "our DFT code", "values": {"magnetic order": "none", "net spin moment": 0.0}, "vCPU_hours": 0.053, "longest_run": "Our DFT code, r²SCAN single point with band energies (7 atoms, 686 k-points, bands at 387 k-points): 11 s on 4 vCPUs (Intel Xeon)"}, {"method": "r²SCAN", "program": "VASP 6.6.1", "values": {"magnetic order": "none", "net spin moment": 0.0}}, {"method": "r²SCAN", "program": "ABINIT 10.8.3", "values": {"magnetic order": "none", "net spin moment": 0.0}}, {"method": "r²SCAN+D3", "program": "our DFT code", "values": {"magnetic order": "none", "net spin moment": 0.0}, "vCPU_hours": 0.047, "longest_run": "Our DFT code, r²SCAN+D3 single point with band energies (7 atoms, 686 k-points, bands at 387 k-points): 6 s on 4 vCPUs (AMD EPYC)"}, {"method": "r²SCAN+D4", "program": "our DFT code", "values": {"magnetic order": "none", "net spin moment": 0.0}, "vCPU_hours": 0.043, "longest_run": "Our DFT code, r²SCAN+D4 single point (7 atoms, 500 k-points, spin-polarised, light settings): 7 s on 4 vCPUs (Intel Xeon)"}, {"method": "r²SCAN+rVV10", "program": "our DFT code", "values": {"magnetic order": "none", "net spin moment": 0.0}, "vCPU_hours": 0.07, "longest_run": "Our DFT code, r²SCAN+rVV10 relaxation (7 atoms, 256 k-points, 6 steps): 9 s on 4 vCPUs (AMD EPYC)"}, {"method": "r²SCAN-L", "program": "VASP 6.6.1", "values": {"magnetic order": "none", "net spin moment": 0.0}}, {"method": "SCAN", "program": "VASP 6.6.1", "values": {"magnetic order": "none", "net spin moment": 0.0}}], "hybrid functionals": [{"method": "B3LYP", "program": "our DFT code", "values": {"magnetic order": "none", "net spin moment": 0.0}, "vCPU_hours": 0.49, "longest_run": "Our DFT code, B3LYP relaxation (7 atoms, 256 k-points, 5 steps): 38 s on 16 vCPUs (AMD EPYC)"}, {"method": "HSE06", "program": "our DFT code", "values": {"magnetic order": "none", "net spin moment": 0.0}, "vCPU_hours": 0.61, "longest_run": "Our DFT code, HSE06 single point with band energies (7 atoms, 256 k-points, bands at 8 k-points): 72 s on 16 vCPUs (AMD EPYC)"}, {"method": "HSE06+D3", "program": "our DFT code", "values": {"magnetic order": "none", "net spin moment": 0.0}, "vCPU_hours": 0.88, "longest_run": "Our DFT code, HSE06+D3 relaxation (7 atoms, 256 k-points, 4 steps): 95 s on 16 vCPUs (AMD EPYC)"}, {"method": "HSEsol", "program": "our DFT code", "values": {"magnetic order": "none", "net spin moment": 0.0}, "vCPU_hours": 0.49, "longest_run": "Our DFT code, HSEsol relaxation (7 atoms, 256 k-points, 4 steps): 41 s on 16 vCPUs (AMD EPYC)"}, {"method": "PBE0", "program": "our DFT code", "values": {"magnetic order": "none", "net spin moment": 0.0}, "vCPU_hours": 0.66, "longest_run": "Our DFT code, PBE0 relaxation (7 atoms, 256 k-points, 5 steps): 51 s on 16 vCPUs (AMD EPYC)"}, {"method": "r²SCAN0", "program": "our DFT code", "values": {"magnetic order": "none", "net spin moment": 0.0}, "vCPU_hours": 0.93, "longest_run": "Our DFT code, r²SCAN0 single point with band energies (7 atoms, 256 k-points, bands at 8 k-points): 1.9 min on 16 vCPUs (AMD EPYC)"}, {"method": "r²SCANh", "program": "our DFT code", "values": {"magnetic order": "none", "net spin moment": 0.0}, "vCPU_hours": 1.0, "longest_run": "Our DFT code, r²SCANh single point with band energies (7 atoms, 256 k-points, bands at 8 k-points): 89 s on 16 vCPUs (AMD EPYC)"}]}, "without_a_value": [{"methods": ["OFR2 in VASP"], "why": "Our set-up doesn't run it."}, {"methods": ["linear response for U and V", "linear response for U and V in r²SCAN"], "why": "Our set-up doesn't run it: Linear response is set up here to give a U to the d shells of Sc to Cu, Y to Ag and Hf to Au, and this crystal has none of those."}]}